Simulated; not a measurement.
{"material": "amorphous Al₀.₅Zr₀.₅O₁.₂₇N₀.₃₂ on monolayer MoSe₂", "family": "amorphous insulators on monolayer channels", "design": {"channel": "MoSe2", "host": "Zr", "guest": "Al", "share": 0.5, "nitrogen": 0.2}, "what": "one periodic stack of amorphous Al₀.₅Zr₀.₅O₁.₂₇N₀.₃₂ and monolayer MoSe₂, with two interfaces", "formula": "Al26Mo12Zr26H8N18O68Se24", "method": "A stack is periodic, with one perfect trigonal prismatic sheet of 12 formula units between the two faces of a film of the insulator. The film was melted and quenched alone by the learned potential PET-MAD, with every mass set to 25 u, and four hydrogens on each face, which extra anions balance (two H₂O in an oxide). Restraints kept it within 21 Å, the anions apart, and each hydrogen on an anion near its face. That potential, with D3's dispersion, laid the sheet on the film and set the stack's height. Then r²SCAN+rVV10 relaxed its atoms for up to about eight steps at Γ, and r²SCAN at one other k-point lined up the sheet and the film's middle by the potentials at their atoms. The insulator's edges are medians over 6 cells of the glass alone, which PET-MAD quenched and r²SCAN relaxed. They are from PBE0 with 1/ε∞ of exact exchange, in one snapshot of PET-MAD's zero-point and 300 K vibrations. The sheet is cut from the 2H crystal, as r²SCAN+rVV10 relaxes that. Its edges are the free sheet's in HSE06, each moved as spin–orbit coupling moves r²SCAN's. The code is our DFT code, but for the crystal, the spin–orbit shifts and the glass's ε∞, which are VASP's.", "check_against_measurements": {"summary": "This method failed its check, against 20 barriers for holes by photoemission on MoS₂ and WS₂ of one or more layers. A change of insulator was 1.31 eV off (root mean square), where 0.5 was allowed and predicting no change gives 1.28. The values were 1.0 eV off, and the worst, one each of TiO₂ and ZnO, 2.5 eV. Three changes of channel on silica were 0.95 eV off, against 0.57. Six conduction edges by internal photoemission were from 0.4 eV too low to 1.4 eV too high. These figures are from before hydrogen was tethered to the anions in the melt. The channel's gap, which the barrier for electrons subtracts, is unchecked, as are the density, the permittivity and the bonds.", "properties": {}}, "caveats": ["The barriers rest on the dipoles of the film's faces, which the potential and the assumed amount of hydrogen set, and the standard errors leave that out. The potential feels no long-range field, and nothing keeps a film unpolarised. So a stack's barriers are for the film's middle, between faces whose own can differ by 2 eV. An insulator that is grown on a sheet may meet it quite differently, and its screening of the sheet's gap isn't included.", "A stack has a gap if r²SCAN gives it over 0.3 eV at its one k-point. The others are averaged in, and the mean is unsound if they are the majority.", "By our own rule, a cell is partly crystallised if its cations' strongest Bragg peak is over half a perfect crystal's. Glassy ones have 0.15 to 0.4 of it, and some lie between.", "The hybrid's gaps of these glasses can miss those of real films by about 2 eV either way. Silica's is 9.9 eV against a measured 8.9 (Afanas'ev and Stesmans, 2000).", "The quick quench leaves defects in some films, such as molecules of water, or silicon with under four anions."], "this_stack": {"electron_barrier_ev": 1.273, "hole_barrier_ev": 1.851, "r2scan_gap_at_one_k_point_ev": 1.868}, "mean_of_all_stacks": {"electron_barrier_ev": 1.454, "hole_barrier_ev": 1.669, "percent_with_a_gap": 100.0}, "partly_crystallised": false, "strongest_bragg_peak_of_the_cations": 0.229, "closest_pair_across_without_hydrogen": {"atoms": "Se–O", "angstrom": 2.98}, "hydrogens_on_no_anion": 0, "oxygens_with_two_or_more_hydrogens": 0, "quench_ps": 15.0, "structure_from_learned_potential": {"lattice_angstrom": [[11.46, 0.0, 0.0], [-5.73, 9.924, 0.0], [0.0, 0.0, 25.3]], "sites_fractional": [["Mo", 0.1455, 0.6426, 0.0667], ["Se", 0.813, 0.3109, 0.0007], ["Se", 0.8117, 0.3087, 0.1321], ["Mo", 0.3131, 0.9784, 0.0662], ["Se", 0.9764, 0.6408, 0.0031], ["Se", 0.9792, 0.643, 0.1323], ["Mo", 0.1465, 0.1455, 0.0668], ["Se", 0.8149, 0.8109, 0.0009], ["Se", 0.8124, 0.8108, 0.1317], ["Mo", 0.3126, 0.4772, 0.0663], ["Se", 0.98, 0.1442, 0.0006], ["Se", 0.9788, 0.144, 0.1319], ["Mo", 0.4792, 0.8099, 0.0652], ["Se", 0.1456, 0.477, 0.0009], ["Se", 0.1457, 0.4767, 0.132], ["Mo", 0.4791, 0.3107, 0.0661], ["Se", 0.1454, 0.9786, 0.002], ["Se", 0.1471, 0.9783, 0.132], ["Mo", 0.6461, 0.6439, 0.066], ["Se", 0.3122, 0.3104, 0.0008], ["Se", 0.3135, 0.3119, 0.1319], ["Mo", 0.8134, 0.9777, 0.0659], ["Se", 0.4795, 0.6431, 0.0003], ["Se", 0.4796, 0.6447, 0.1311], ["Mo", 0.6463, 0.1443, 0.0656], ["Se", 0.3115, 0.8105, 0.0006], ["Se", 0.3134, 0.8109, 0.1312], ["Mo", 0.8111, 0.4747, 0.0673], ["Se", 0.4789, 0.1442, 0.0003], ["Se", 0.4802, 0.1448, 0.1312], ["Mo", 0.9798, 0.8106, 0.067], ["Se", 0.6466, 0.477, 0.0009], ["Se", 0.6447, 0.4773, 0.1318], ["Mo", 0.9787, 0.3102, 0.0665], ["Se", 0.647, 0.9774, 0.0], ["Se", 0.6446, 0.9762, 0.1301], ["O", 0.8325, 0.8198, 0.7212], ["N", 0.101, 0.5171, 0.6148], ["Al", 0.3891, 0.9552, 0.8412], ["Al", 0.2026, 0.6354, 0.7947], ["O", 0.6802, 0.3841, 0.6679], ["Al", 0.9834, 0.6874, 0.3958], ["O", 0.8639, 0.3166, 0.3653], ["Zr", 0.6434, 0.099, 0.7938], ["O", 0.5712, 0.7463, 0.5062], ["O", 0.2296, 0.6897, 0.724], ["Zr", 0.1556, 0.9746, 0.4205], ["Al", 0.0085, 0.9242, 0.7032], ["Zr", 0.2571, 0.1949, 0.8156], ["O", 0.108, 0.0743, 0.4765], ["Al", 0.9263, 0.2111, 0.2856], ["Zr", 0.0716, 0.8029, 0.8327], ["O", 0.6441, 0.292, 0.7672], ["O", 0.3684, 0.1697, 0.7552], ["O", 0.5266, 0.1442, 0.8491], ["O", 0.0961, 0.4553, 0.7664], ["N", 0.7753, 0.0788, 0.2529], ["Zr", 0.263, 0.7034, 0.4243], ["O", 0.106, 0.2856, 0.302], ["O", 0.6659, 0.76, 0.6086], ["O", 0.6162, 0.0897, 0.4057], ["Al", 0.3821, 0.5305, 0.4157], ["O", 0.2835, 0.066, 0.5675], ["Zr", 0.6881, 0.0739, 0.6361], ["O", 0.119, 0.5154, 0.3509], ["N", 0.4286, 0.7053, 0.387], ["O", 0.0613, 0.2554, 0.4132], ["O", 0.6756, 0.5933, 0.5317], ["Zr", 0.8793, 0.4484, 0.7701], ["Al", 0.4837, 0.0503, 0.4527], ["Al", 0.7132, 0.5438, 0.6881], ["O", 0.3612, 0.623, 0.8075], ["O", 0.5355, 0.938, 0.8547], ["O", 0.554, 0.1214, 0.5122], ["Al", 0.2232, 0.46, 0.3143], ["O", 0.9686, 0.877, 0.3857], ["O", 0.4128, 0.647, 0.5809], ["O", 0.9232, 0.0616, 0.3323], ["O", 0.2208, 0.5148, 0.4443], ["Zr", 0.139, 0.2652, 0.4901], ["O", 0.9363, 0.3642, 0.2665], ["Zr", 0.8775, 0.4672, 0.6159], ["O", 0.4318, 0.8817, 0.4457], ["N", 0.9724, 0.2995, 0.5061], ["O", 0.328, 0.9854, 0.6807], ["O", 0.539, 0.1514, 0.6213], ["O", 0.8495, 0.2552, 0.7863], ["O", 0.803, 0.0246, 0.6748], ["O", 0.9236, 0.5836, 0.5434], ["N", 0.7046, 0.7232, 0.3244], ["Zr", 0.4082, 0.8533, 0.7044], ["Al", 0.5768, 0.3101, 0.829], ["N", 0.7519, 0.9726, 0.7934], ["Al", 0.2831, 0.9902, 0.752], ["O", 0.6896, 0.0103, 0.5565], ["Al", 0.7841, 0.7081, 0.781], ["Zr", 0.7177, 0.7457, 0.4634], ["O", 0.0255, 0.6109, 0.8083], ["O", 0.0804, 0.7985, 0.9106], ["Al", 0.2529, 0.0447, 0.636], ["Al", 0.8299, 0.891, 0.3557], ["Zr", 0.5094, 0.6966, 0.3153], ["Al", 0.5682, 0.9008, 0.3974], ["O", 0.3664, 0.0969, 0.4342], ["O", 0.9482, 0.4781, 0.695], ["Zr", 0.5003, 0.659, 0.6588], ["O", 0.2217, 0.6881, 0.5172], ["O", 0.3481, 0.4455, 0.3544], ["Al", 0.0872, 0.1801, 0.3568], ["O", 0.0357, 0.595, 0.4435], ["Zr", 0.0698, 0.9787, 0.548], ["Al", 0.9564, 0.461, 0.3209], ["O", 0.0599, 0.0931, 0.7197], ["Zr", 0.4869, 0.2274, 0.5593], ["O", 0.7968, 0.5768, 0.7496], ["N", 0.0504, 0.1432, 0.8308], ["N", 0.4263, 0.9607, 0.7692], ["Al", 0.204, 0.2434, 0.6946], ["O", 0.32, 0.5372, 0.6921], ["O", 0.2177, 0.1492, 0.3752], ["Zr", 0.4559, 0.5023, 0.5256], ["O", 0.6536, 0.7879, 0.8915], ["O", 0.1642, 0.8067, 0.3914], ["Zr", 0.5244, 0.2116, 0.6973], ["O", 0.0746, 0.1565, 0.5662], ["O", 0.2274, 0.4231, 0.5493], ["Zr", 0.9999, 0.3923, 0.4316], ["O", 0.5797, 0.9063, 0.3243], ["O", 0.7229, 0.8914, 0.4118], ["O", 0.9045, 0.5781, 0.3411], ["Zr", 0.7015, 0.5626, 0.3668], ["O", 0.7473, 0.4278, 0.8476], ["Al", 0.8974, 0.9767, 0.8288], ["O", 0.1066, 0.884, 0.7458], ["O", 0.3152, 0.2096, 0.6598], ["Al", 0.7748, 0.708, 0.5826], ["Zr", 0.4221, 0.297, 0.4124], ["N", 0.2464, 0.3228, 0.7611], ["Al", 0.2379, 0.5833, 0.5648], ["N", 0.8258, 0.6395, 0.4339], ["Al", 0.7027, 0.266, 0.3922], ["N", 0.3442, 0.5857, 0.2682], ["O", 0.1065, 0.8527, 0.494], ["N", 0.9012, 0.8213, 0.8302], ["O", 0.0733, 0.9411, 0.6358], ["Al", 0.5761, 0.8266, 0.5673], ["O", 0.6207, 0.0974, 0.7086], ["N", 0.5674, 0.5699, 0.4276], ["O", 0.8158, 0.6281, 0.6327], ["O", 0.7859, 0.335, 0.4563], ["O", 0.714, 0.3574, 0.5568], ["Al", 0.1385, 0.5123, 0.6916], ["O", 0.5362, 0.3381, 0.4858], ["Zr", 0.0429, 0.3092, 0.5979], ["Al", 0.0683, 0.6856, 0.5072], ["O", 0.2505, 0.001, 0.8295], ["Zr", 0.4194, 0.5112, 0.7651], ["O", 0.8746, 0.8393, 0.5381], ["N", 0.6056, 0.3495, 0.3752], ["O", 0.5114, 0.8698, 0.6291], ["O", 0.2558, 0.7791, 0.8394], ["O", 0.4581, 0.3841, 0.5791], ["O", 0.094, 0.3114, 0.6767], ["Zr", 0.0246, 0.242, 0.768], ["N", 0.4468, 0.3629, 0.8367], ["Al", 0.7355, 0.905, 0.7248], ["N", 0.5484, 0.785, 0.7247], ["Zr", 0.7677, 0.2119, 0.5271], ["O", 0.557, 0.5376, 0.6979], ["N", 0.843, 0.2622, 0.6057], ["N", 0.3361, 0.3765, 0.4644], ["Zr", 0.7369, 0.4772, 0.4888], ["Zr", 0.5644, 0.7934, 0.825], ["O", 0.6135, 0.6425, 0.7991], ["H", 0.3182, 0.5958, 0.2309], ["H", 0.7416, 0.113, 0.223], ["H", 0.6478, 0.98, 0.3007], ["H", 0.7794, 0.9976, 0.2391], ["H", 0.7812, 0.4715, 0.881], ["H", 0.1509, 0.7823, 0.9225], ["H", 0.4686, 0.4257, 0.8683], ["H", 0.7021, 0.7393, 0.8913]]}, "structure_after_r2scan": {"lattice_angstrom": [[11.46, 0.0, 0.0], [-5.73, 9.924, 0.0], [0.0, 0.0, 25.3]], "sites_fractional": [["Mo", 0.125, 0.6263, 0.0716], ["Se", 0.7925, 0.2939, 0.0058], ["Se", 0.7919, 0.2928, 0.1375], ["Mo", 0.292, 0.9609, 0.0713], ["Se", 0.9568, 0.6247, 0.0066], ["Se", 0.9592, 0.6269, 0.1377], ["Mo", 0.1258, 0.1276, 0.0717], ["Se", 0.7937, 0.7938, 0.0055], ["Se", 0.7922, 0.7936, 0.1369], ["Mo", 0.2925, 0.4607, 0.0709], ["Se", 0.9592, 0.1275, 0.0057], ["Se", 0.9586, 0.1267, 0.1371], ["Mo", 0.4594, 0.794, 0.0706], ["Se", 0.125, 0.4602, 0.0056], ["Se", 0.1267, 0.4606, 0.1373], ["Mo", 0.4588, 0.2938, 0.0713], ["Se", 0.1253, 0.9618, 0.006], ["Se", 0.1258, 0.9606, 0.1373], ["Mo", 0.6261, 0.6271, 0.0709], ["Se", 0.292, 0.2932, 0.0055], ["Se", 0.2926, 0.2949, 0.1372], ["Mo", 0.7922, 0.9603, 0.071], ["Se", 0.4595, 0.6271, 0.005], ["Se", 0.4598, 0.6277, 0.1362], ["Mo", 0.6256, 0.1267, 0.0712], ["Se", 0.2917, 0.7939, 0.0057], ["Se", 0.2928, 0.7938, 0.1367], ["Mo", 0.7918, 0.4595, 0.0722], ["Se", 0.4589, 0.1272, 0.0055], ["Se", 0.459, 0.1272, 0.137], ["Mo", 0.9595, 0.7936, 0.0715], ["Se", 0.6263, 0.4598, 0.0057], ["Se", 0.6249, 0.4606, 0.1373], ["Mo", 0.9591, 0.2939, 0.0716], ["Se", 0.6262, 0.9611, 0.005], ["Se", 0.625, 0.9592, 0.1366], ["O", 0.8333, 0.819, 0.7181], ["N", 0.0956, 0.5127, 0.6146], ["Al", 0.3964, 0.9617, 0.8364], ["Al", 0.2081, 0.6382, 0.7918], ["O", 0.679, 0.3803, 0.6667], ["Al", 0.993, 0.7104, 0.3984], ["O", 0.8776, 0.3272, 0.3528], ["Zr", 0.653, 0.1053, 0.7915], ["O", 0.5505, 0.7208, 0.5053], ["O", 0.2376, 0.6926, 0.7208], ["Zr", 0.1724, 0.9905, 0.4186], ["Al", 0.0105, 0.9263, 0.7017], ["Zr", 0.2577, 0.1971, 0.8181], ["O", 0.1133, 0.0807, 0.4741], ["Al", 0.9261, 0.2655, 0.2873], ["Zr", 0.0778, 0.8069, 0.8318], ["O", 0.6464, 0.2923, 0.7662], ["O", 0.3691, 0.1791, 0.7534], ["O", 0.531, 0.146, 0.8486], ["O", 0.0982, 0.4585, 0.7659], ["N", 0.7818, 0.1099, 0.2637], ["Zr", 0.2679, 0.7096, 0.4258], ["O", 0.0936, 0.2973, 0.3027], ["O", 0.6522, 0.74, 0.6045], ["O", 0.6276, 0.0922, 0.4], ["Al", 0.3727, 0.5257, 0.4183], ["O", 0.2891, 0.074, 0.5653], ["Zr", 0.6883, 0.0727, 0.6315], ["O", 0.1335, 0.5346, 0.352], ["N", 0.4284, 0.7018, 0.3926], ["O", 0.0647, 0.2608, 0.4112], ["O", 0.6733, 0.5885, 0.525], ["Zr", 0.8849, 0.4527, 0.77], ["Al", 0.4957, 0.0598, 0.4464], ["Al", 0.7113, 0.54, 0.6862], ["O", 0.3707, 0.6278, 0.8055], ["O", 0.5405, 0.9379, 0.8472], ["O", 0.5638, 0.1226, 0.5072], ["Al", 0.227, 0.4671, 0.3143], ["O", 0.9834, 0.8672, 0.3858], ["O", 0.4034, 0.6453, 0.5857], ["O", 0.9373, 0.0476, 0.3347], ["O", 0.215, 0.5119, 0.4468], ["Zr", 0.1456, 0.2732, 0.4874], ["O", 0.9638, 0.4207, 0.2594], ["Zr", 0.8769, 0.4642, 0.6147], ["O", 0.4404, 0.8904, 0.4433], ["N", 0.9772, 0.3049, 0.5028], ["O", 0.3316, 0.9953, 0.6776], ["O", 0.5404, 0.1502, 0.6187], ["O", 0.8543, 0.2629, 0.7916], ["O", 0.8037, 0.0165, 0.6646], ["O", 0.9266, 0.5852, 0.5431], ["N", 0.7234, 0.7237, 0.3206], ["Zr", 0.4097, 0.8627, 0.702], ["Al", 0.5799, 0.3114, 0.8282], ["N", 0.768, 0.9888, 0.7861], ["Al", 0.2849, 0.0005, 0.75], ["O", 0.6855, 0.0, 0.5527], ["Al", 0.791, 0.7095, 0.7785], ["Zr", 0.6928, 0.7173, 0.4552], ["O", 0.0314, 0.6167, 0.8062], ["O", 0.0809, 0.7903, 0.9101], ["Al", 0.2547, 0.0556, 0.6334], ["Al", 0.8452, 0.8841, 0.3553], ["Zr", 0.5203, 0.6744, 0.3258], ["Al", 0.5705, 0.8974, 0.3963], ["O", 0.3796, 0.1089, 0.43], ["O", 0.9446, 0.4709, 0.6941], ["Zr", 0.501, 0.6653, 0.6616], ["O", 0.2237, 0.6919, 0.518], ["O", 0.3325, 0.4366, 0.3575], ["Al", 0.0881, 0.1845, 0.3535], ["O", 0.0353, 0.6021, 0.4437], ["Zr", 0.069, 0.9801, 0.5457], ["Al", 0.984, 0.5018, 0.3178], ["O", 0.0528, 0.0927, 0.7207], ["Zr", 0.4945, 0.2249, 0.5543], ["O", 0.7978, 0.5756, 0.7471], ["N", 0.0503, 0.1387, 0.8348], ["N", 0.4357, 0.9824, 0.7638], ["Al", 0.1984, 0.2444, 0.6967], ["O", 0.3249, 0.5321, 0.6947], ["O", 0.2238, 0.1586, 0.3731], ["Zr", 0.4453, 0.5035, 0.5356], ["O", 0.7401, 0.8827, 0.8797], ["O", 0.1796, 0.8175, 0.3939], ["Zr", 0.5275, 0.2063, 0.6971], ["O", 0.0776, 0.1618, 0.5625], ["O", 0.2286, 0.4255, 0.5504], ["Zr", 0.0058, 0.399, 0.4283], ["O", 0.578, 0.8872, 0.3251], ["O", 0.7236, 0.8805, 0.4104], ["O", 0.9252, 0.6044, 0.3411], ["Zr", 0.7199, 0.5606, 0.3587], ["O", 0.7501, 0.4319, 0.8462], ["Al", 0.8876, 0.9694, 0.8355], ["O", 0.1122, 0.888, 0.7427], ["O", 0.3056, 0.2148, 0.6588], ["Al", 0.7707, 0.6992, 0.5784], ["Zr", 0.44, 0.3148, 0.4076], ["N", 0.24, 0.3203, 0.7643], ["Al", 0.232, 0.5839, 0.5657], ["N", 0.8197, 0.6363, 0.4316], ["Al", 0.7129, 0.2669, 0.3832], ["N", 0.3642, 0.5864, 0.2722], ["O", 0.1083, 0.8567, 0.4934], ["N", 0.9127, 0.8246, 0.825], ["O", 0.076, 0.948, 0.634], ["Al", 0.571, 0.8183, 0.5648], ["O", 0.6374, 0.105, 0.7059], ["N", 0.5623, 0.5603, 0.4061], ["O", 0.8102, 0.6198, 0.6295], ["O", 0.7951, 0.3357, 0.4478], ["O", 0.7205, 0.3535, 0.5536], ["Al", 0.1352, 0.5034, 0.6919], ["O", 0.5541, 0.3402, 0.4784], ["Zr", 0.0433, 0.3051, 0.5977], ["Al", 0.0715, 0.691, 0.5072], ["O", 0.2553, 0.006, 0.8278], ["Zr", 0.4197, 0.5049, 0.7667], ["O", 0.878, 0.84, 0.541], ["N", 0.6127, 0.3471, 0.3663], ["O", 0.5122, 0.8679, 0.629], ["O", 0.2654, 0.7865, 0.8331], ["O", 0.4713, 0.3809, 0.5788], ["O", 0.0935, 0.3147, 0.6767], ["Zr", 0.017, 0.2305, 0.7735], ["N", 0.4515, 0.3681, 0.8352], ["Al", 0.7477, 0.9152, 0.7197], ["N", 0.5557, 0.7993, 0.7264], ["Zr", 0.7734, 0.2067, 0.5225], ["O", 0.5619, 0.5454, 0.6995], ["N", 0.8443, 0.2569, 0.6013], ["N", 0.3521, 0.3909, 0.4683], ["Zr", 0.7514, 0.4768, 0.487], ["Zr", 0.5802, 0.8028, 0.8159], ["O", 0.6219, 0.6491, 0.8015], ["H", 0.3539, 0.6182, 0.2361], ["H", 0.732, 0.1203, 0.2325], ["H", 0.6456, 0.9657, 0.3043], ["H", 0.8061, 0.0389, 0.2535], ["H", 0.7849, 0.481, 0.8786], ["H", 0.1485, 0.7714, 0.9238], ["H", 0.4785, 0.4345, 0.8659], ["H", 0.751, 0.8216, 0.9028]]}, "definitions": "The barrier for holes is the channel's valence edge less the insulator's, and that for electrons is the insulator's conduction edge less the channel's. By our own rule, the glass's valence edge passes over one filled level for every 20 anions, which in oxides usually puts it 0.2 to 0.7 eV under the highest, and with nitrogen can put it further. Its conduction edge passes over up to as many empty levels that are spread over fewer than ten atoms.", "run_times": ["r²SCAN and HSE06 on the channel in our DFT code, 2 runs (3 to 12 atoms): 10 to 58 s each on 16 vCPUs (AMD EPYC).", "melt, quench and vibrations of the glass with PET-MAD, 6 runs (114 atoms): 2,313 to 2,635 s each on 4 vCPUs (AMD EPYC).", "r²SCAN relaxation of the glass in our DFT code, 6 runs (114 atoms): 119 to 658 s each on 16 vCPUs (AMD EPYC).", "levels of the glass in our DFT code, once with HSE06 and twice with dielectric-dependent PBE0, 6 runs (114 atoms): 182 to 425 s each on 16 vCPUs (AMD EPYC, Intel Xeon).", "melt and quench of the film with PET-MAD, 16 runs (146 atoms): 2,467 to 2,744 s each on 4 vCPUs (AMD EPYC).", "relaxation of the sheet on the film with PET-MAD and D3, 16 runs (182 atoms): 464 to 958 s each on 4 vCPUs (AMD EPYC).", "r²SCAN+rVV10 relaxation of the stack in our DFT code, 16 runs (182 atoms): 94 to 191 s each on 16 vCPUs (AMD EPYC, Intel Xeon)."]}